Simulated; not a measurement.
{"formula": "CrMnB4", "space_group": "Immm", "property": "Bader charges", "method": {"name": "r²SCAN, with Bader's analysis of the density", "program": "our DFT code", "known_error": "In our tests on over 100 crystals, our DFT code's and VASP's mean charges of an element differed by 0.01 e in the median, and by about 0.3 e at most, in perchlorates, where our DFT code's match a calculation with all the electrons."}, "notes": ["A Bader charge is not an oxidation state: in a salt it's usually smaller, and in an alloy it also counts how the atoms share the space.", "Our own script averages the atoms' charges, and gives any maximum of the density on a bond between two like atoms of a non-metal or metalloid to those atoms.", "Electrons between the atoms, as in an electride, count as an atom's unless the density has a maximum there.", "The remaining notes are on the crystal's structure and ground state.", "r²SCAN puts the magnetic metals Cr, Fe and Co too low in energy beside many of their compounds, so one that has been made can seem unstable, most of all where that element is among its competing phases.", "r²SCAN can give a metal moments that are too large, or that the real one lacks, and can choose the wrong order."], "structure": {"cell": {"a": 3.003, "b": 5.218, "c": 6.04}, "sites": [["Cr", "2a", 0, 0, 0], ["Mn", "2c", 0.5, 0.5, 0], ["B", "8l", 0, 0.3334, 0.2513]], "relaxed_in": "r²SCAN", "starting_structure": "a calculated one from the Open Quantum Materials Database"}, "values": {"mean_charges_e": {"Cr": 1.13, "Mn": 1.03, "B": -0.54}, "mean_basin_volumes_Å3": {"Cr": 8.3, "Mn": 8.4, "B": 7.7}}, "ground_state": {"method": "r²SCAN", "program": "our DFT code", "energy_above_hull_meV_per_atom": 9, "magnetic_order": "antiferromagnetic"}, "run_times": {"this_property": ["Our DFT code, r²SCAN single point with Bader charges (12 atoms, 896 k-points, spin-polarised): 47 s on 16 vCPUs (Intel Xeon)."]}}